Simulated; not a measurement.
{"formula": "AuNb(PO4)2", "space_group": "C2/m", "property": "Seebeck coefficient against doping and temperature", "of": {"carriers": "holes"}, "method": {"name": "Boltzmann equation at a constant relaxation time, on HSE06's bands with spin–orbit coupling, as our own script fitted them to its levels and r²SCAN's", "program": "The DFT code and BoltzTraP2 26.3.1", "known_error": "In our only tests with gaps over 1 eV in r²SCAN, on three oxides and TiCoSb, whose gaps reach 2.2 eV, it fell short of all 14 measured coefficients, typically by a third. Our checks add no k-points between the lines that a note describes, so a value can occasionally be off by several times what they show, above all where many bands cross near an edge, as in a supercell."}, "notes": ["Each mass is that of one parabolic band with as many holes and the same conductivity or Seebeck coefficient.", "The values without an axis are for grains of all orientations side by side. In so low a symmetry the axes are the conductivity's principal ones, which are found anew at each doping and temperature.", "While one sign of carrier conducts, the coefficient depends on how the relaxation time changes with energy, and not on its length. The second set of values has scattering in proportion to the density of states, which in doped crystals missed measurements by more, nearly always falling short, and sometimes had the wrong sign.", "The highest power factor is sought among the dopings of 10¹⁷ to 10²¹ per cm³ that give the coefficient the carriers' own sign, and leave the Fermi level within 0.5 eV of the gap.", "Doping only moves the Fermi level in the static crystal's bands, which is crude at 10²¹ per cm³. Phonon drag and polarons are left out, and whether the crystal can be so doped or so heated isn't calculated.", "The remaining notes are on the crystal's structure and ground state.", "In our tests on compounds of Rh, Ir, Pd, Pt or Au with oxygen or a halogen, the gap in r²SCAN was typically 30 to 50% narrower than HSE06's, which may itself be too wide.", "With spin–orbit coupling a gap in r²SCAN is usually too narrow, so it needn't be nearer the real one than the gap without."], "caution": "Some of these results are doubtful; see the notes after them.", "values": {"net_doping_per_cm3": [1e+18, 1e+19, 1e+20, 1e+21], "seebeck_coefficient_microvolt_per_K": {"300 K": [748, 550, 352, 156], "600 K": [783, 585, 386, 183], "900 K": [794, 596, 397, 193]}, "seebeck_coefficient_with_scattering_by_density_of_states_microvolt_per_K": {"300 K": [706, 508, 311, 125], "600 K": [773, 574, 376, 178], "900 K": [792, 594, 395, 193]}, "seebeck_coefficient_by_axis_microvolt_per_K": {"best conducting": {"300 K": [760, 562, 364, 166], "600 K": [788, 589, 390, 186], "900 K": [795, 596, 397, 192]}, "second": {"300 K": [732, 534, 336, 139], "600 K": [775, 577, 378, 176], "900 K": [791, 592, 394, 190]}, "third": {"300 K": [751, 553, 355, 162], "600 K": [788, 590, 391, 188], "900 K": [800, 601, 402, 199]}}, "conductivity_over_relaxation_time_1e18_per_ohm_m_s": {"300 K": [0.0028, 0.028, 0.28, 2.4], "600 K": [0.0016, 0.016, 0.16, 1.4], "900 K": [0.0011, 0.011, 0.11, 0.99]}, "conductivity_over_relaxation_time_by_axis_1e18_per_ohm_m_s": {"best conducting": {"300 K": [0.0037, 0.037, 0.37, 3.3], "600 K": [0.0022, 0.022, 0.22, 2.0], "900 K": [0.0016, 0.016, 0.16, 1.4]}, "second": {"300 K": [0.0033, 0.033, 0.32, 2.6], "600 K": [0.0017, 0.017, 0.17, 1.5], "900 K": [0.0011, 0.011, 0.11, 1.0]}, "third": {"300 K": [0.0015, 0.015, 0.15, 1.2], "600 K": [0.00087, 0.0087, 0.086, 0.78], "900 K": [0.00062, 0.0061, 0.061, 0.56]}}, "fermi_level_below_the_valence_band_top_eV": {"300 K": [-0.18, -0.12, -0.06, 0.01], "600 K": [-0.4, -0.28, -0.16, -0.04], "900 K": [-0.64, -0.46, -0.28, -0.09]}, "conductivity_mass_in_electron_masses": {"300 K": [9.9, 10, 10, 12], "600 K": [18, 18, 18, 20], "900 K": [25, 26, 26, 28]}, "seebeck_mass_in_electron_masses": {"300 K": [7.2, 7.2, 7.1, 6.4], "600 K": [4.7, 4.7, 4.7, 4.1], "900 K": [3.4, 3.4, 3.4, 3.0]}, "highest_power_factor_over_relaxation_time_1e10_W_per_m_K2_s": {"300 K": 6.0, "600 K": 4.8, "900 K": 3.7}, "doping_at_that_power_factor_per_cm3": {"300 K": 7e+20, "600 K": 8e+20, "900 K": 9e+20}, "seebeck_coefficient_at_that_power_factor_microvolt_per_K": {"300 K": 188, "600 K": 204, "900 K": 203}, "gap_of_these_bands_eV": 2.25}, "structure": {"cell": {"a": 8.915, "b": 5.263, "c": 8.488, "beta": 103.99}, "sites": [["Au", "2a", 0, 0, 0], ["Nb", "2c", 0, 0, 0.5], ["P", "4i", 0.2963, 0, 0.2965], ["O", "4i", 0.1764, 0, 0.4017], ["O", "4i", 0.2245, 0, 0.118], ["O", "8j", 0.0998, 0.2649, 0.6534]], "relaxed_in": "r²SCAN", "starting_structure": "a calculated one from the Alexandria database"}, "ground_state": {"method": "r²SCAN", "program": "dft", "energy_above_hull_meV_per_atom": 30, "magnetic_order": "none"}, "notes_on_the_results": {"notes": ["The holes are so heavy that they may hop rather than move in bands, which the calculation assumes.", "The bands are r²SCAN's, corrected by a fit to HSE06's own levels at 47 k-points. Near the edges the fit misses a point that is left out of it by about 2 meV, on average.", "The bands have a gap of 2.25 eV, against a gap of 1.40 eV in r²SCAN with spin–orbit coupling.", "Within 0.3 eV of their top, the valence bands have maxima at the zone-boundary point k = (0.5, 0.5, −0.5) (2 valleys). Here k is in the reciprocal axes of the conventional cell. Valleys with a barrier of under 15 meV between them count as one. Where two bands cross, the interpolation can make the crossing look like a valley.", "The sums count the calculated bands' states within 1.2 eV of the band edges, with BoltzTraP2's limit on the Fermi function's argument (fd._FD_XMAX) set to 60. For the second set, our script finds the mean squared velocity at each energy in bins of 0.005 meV, on up to eight randomly shifted k-meshes.", "BoltzTraP2 interpolated the bands from 454 k-points that symmetry leaves distinct, and misses further points near the edges by about 1 meV. The crystal's lattice planes lie up to 8.2 Å apart, so each k-point near a band edge was put on a line of 16 across the zone, at right angles to those planes. As a check, the sums were repeated with lines of half as many, and with a Fourier series that is smoother from one line to the next, each time with other random shifts. That changes the given tables of Seebeck coefficients and conductivities by 1% or less, with a coefficient's size taken as at least 86 μV/K and at most 500."]}, "run_times": {"this_property": ["r²SCAN+SOC single point with band energies, 4 runs (12 atoms, 63 k-points): from 9 s (bands at 12 k-points) to 22 s (bands at 60 k-points) on 16 vCPUs, summing to 59 s.", "Gaussian-process model of a hybrid's correction to the bands, 3 runs: 1 s each on 4 vCPUs (AMD EPYC), summing to 3 s.", "HSE06+SOC single point with band energies, 2 runs (12 atoms, 24 k-points, light settings): 45 s (bands at 20 k-points) and 71 s (bands at 16 k-points) on 16 vCPUs.", "r²SCAN+SOC single point with band energies, 2 runs (12 atoms, 63 k-points): 26 s (bands at 146 k-points) and 35 s (bands at 145 k-points) on 16 vCPUs (Intel Xeon).", "BoltzTraP2, band interpolation and Boltzmann transport, 3 runs (12 atoms, 6 bands): from 13 s to 15 s (both of those: 454 irreducible k-points) on 4 vCPUs (AMD EPYC), summing to 42 s.", "BoltzTraP2, band interpolation and search for valleys (12 atoms, 6 bands, 169 irreducible k-points): 2 s on 4 vCPUs (AMD EPYC).", "Together these used 66 vCPU-minutes."]}}